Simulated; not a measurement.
{"formula": "ZrFe6Al6", "space_group": "Immm", "property": "magnetic moments under pressure", "method": {"name": "r²SCAN, from cells of slightly less and more volume with the shape and atoms relaxed, at 0 K", "program": "dft", "known_error": "In our tests of r²SCAN on three strongly magnetic metals, the net moment's fall with pressure was within 12% of the measured one in two of them, but three times too small in YFe₂, and in 29 crystals whose d ln m/d ln V was 1 or more, another meta-GGA found no magnetic order in half, and typically differed by a factor of two in the rest."}, "notes": ["The remaining notes are on the crystal's structure and ground state.", "r²SCAN can give a metal moments that are too large, or that the real one lacks, and can choose the wrong order."], "structure": {"cell": {"a": 4.925, "b": 8.499, "c": 8.518}, "sites": [["Zr", "2a", 0, 0, 0], ["Fe", "4h", 0, 0.2604, 0.5], ["Fe", "8k", 0.25, 0.25, 0.25], ["Al", "4g", 0, 0.3351, 0], ["Al", "4i", 0, 0, 0.3442], ["Al", "4j", 0.5, 0, 0.1866]], "relaxed_in": "r²SCAN", "starting_structure": "a calculated one from the Materials Project"}, "values": {"log_moment_slope_with_log_volume": 1.91, "hydrostatic_bulk_modulus_GPa": 123}, "ground_state": {"method": "r²SCAN", "program": "dft", "energy_above_hull_meV_per_atom": 0, "magnetic_order": "ferromagnetic"}, "notes_on_the_results": {"notes": ["With 2% less and more volume (steps of 0.02 in ln V), and the shape and atoms relaxed, in the same magnetic order, the pressure changes by +2.68 and −2.25 GPa, which is a bulk modulus of 123 GPa. Each 1% of volume changes a by 0.33%, b by 0.34% and c by 0.33%.", "The integral of the spin density's size, which is 1.18 μB per atom, changes by −3.40% when squeezed and by +4.25% when stretched, so d ln m/d ln V is 1.91. The net moment changes by −0.324 and +0.474 μB per formula unit."]}, "run_times": {"this_property": ["r²SCAN relaxation in a fixed cell, 6 runs (13 atoms, 500 k-points, spin-polarised): from 28 s to 43 s (both of those: 3 steps) on 16 vCPUs (AMD EPYC), summing to 3.5 min."]}}